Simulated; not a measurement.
{"property": "hyperfine couplings of a paramagnetic defect, as ESR and ENDOR would see them", "host": "rutile SnO₂", "formula": "SnO2", "defect": "N on a site of O next to Zn on a site of Sn", "symbol": "N_O–Zn_Sn", "charge": 0, "spin_S": "1/2", "method": "Every coupling is calculated by DFT, and not measured, in the plane-wave PAW program VASP 6.6.1 (a patched build), with the tensors as in Szász, Hornos, Marsman and Gali (Phys. Rev. B 88, 075202). Each is under its method's name: the screened hybrid HSE06; DD-PBE0, an unscreened hybrid with a share of 1/ε∞ = 0.243 of exact exchange (with ε∞ from r²SCAN in our DFT code); the meta-GGA r²SCAN; or the GGA PBEsol. With less exact exchange a trapped carrier tends to spread further. The cell has 120 sites, on r²SCAN's lattice from our DFT code, with one mean-value k-point, a cutoff of 400 eV and the PAW files N, O, Sn_d_GW and Zn_GW. The starting structure and the spin came from an earlier search over sites, shapes and spins, in r²SCAN and HSE06 in our DFT code. HSE06 relaxed it at that spin, aiming at forces under 0.05 eV/Å. Each method was then made self-consistent at that one structure and spin, from HSE06's orbitals. To show the one k-point's error, which is probably smaller in the hybrids, PBEsol was also run on a 2×2×2 Monkhorst–Pack mesh. The contact term includes VASP's perturbative term for the core's polarisation at N and O, which VASP finds with a GGA's potential in every method. It leaves out the frozen core's polarisation at Sn and Zn. The calculation is scalar-relativistic, with no spin–orbit coupling, and so has no g shift and no orbital term. It has no vibrations either. Nuclear spins, moments and abundances are from EasySpin's table, after Stone (IAEA INDC(NDS)-0658 and 0650). For Zn the quadrupole moment is from Stone's later table (INDC(NDS)-0833).", "lab_check": "For nuclei other than transition-metal guests' own, the method passed its check against 73 measured couplings of 45 centres: HSE06's median error in a coupling's size was 7%, with 65 within 30%. DD-PBE0's was 7%, r²SCAN's 10% and PBEsol's 19%. HSE06's median error in 16 measured quadrupole couplings' sizes was 8%, and 58 of 71 centres had the point group of their source's model. Signs weren't checked, and many of the measured values were read from abstracts or from others' tables. Another 8 measured centres have no finished calculation.", "known_error": "In tests in HSE06 on a few centres, the largest coupling of the atom with the most spin changed by up to 7% in a cell twice as large (5 centres, in SiC, AlN, Si₃N₄ and HfO₂), by up to 3% with a higher cutoff and finer grids (9 centres), and by under 1% when relaxed further (10). In the first two of those tests, weaker couplings changed by up to 11% and 6%. All of those were at the Γ point. For five more centres in smaller cells of InGaZnO₄, In₂O₃ and ZnO, three of them at a mean-value point, the higher cutoff and finer grids changed none by over 4%. In narrower gaps the spin reaches further, and the errors are larger: for Se⁺ in Si, in PBEsol, 512 sites on a mesh changed the nearest Si's coupling by about 20%, and a weaker one by over a factor of two. Each PAW file was tested on a few small radicals or free ions, against all-electron X2C in PySCF in the same functional, with the coupling's operator by our own code. Each isotope below has VASP's error in a for the worst test with s-like spin, and for the worst with pure p or d spin, whose a comes from polarisation alone, where there was such a test. Those errors are percentages of the all-electron HSE06 value, and a positive one lies on the side away from zero. With p or d spin, much of r²SCAN's and PBEsol's difference from HSE06 in a is this error in the core's treatment, so b and the atoms' spins compare the functionals more fairly. The field gradients weren't tested in that way. Quadrupole couplings of B, Zn, Ga, Ge and In may be somewhat off. Searching 61 defects again, with three times the random moves, found a lower state at 7 of their 183 stable charges (4%).", "definitions": "Couplings are for H = S·A·I, with the state's whole spin S, and include the sign of the isotope's magnetic moment. The isotropic part a is the contact term. The axial part b is half of the dipolar principal value of largest size, so an axial tensor has a + 2b along its axis and a − b across it. At g = 2, 28.0 MHz splits a line by 1 mT. Vzz is the electric field gradient's principal value of largest size, and η is |Vxx − Vyy|/|Vzz|. In the methods other than HSE06, b and Vzz are from the principal values whose axes lie nearest to HSE06's. An atom's spin is the net spin, in electrons, of all the space that is nearer to it than to any other atom, so a vacancy's is shared among its neighbours. The parts by angular momentum are those within its PAW sphere, which misses much of a diffuse orbital and can take in some of a neighbour's. Places are in Å from the defect's middle. They and the axes are in the Cartesian frame of the primitive cell below. A small v is a vacancy.", "structure_in_HSE06": {"in_words": "One O lies between the sites, with 1 N at 1.34 Å, 1 Zn at 2.15 Å, 2 Sn at 2.27 to 2.91 Å and 5 O at 2.59 to 2.84 Å. One N lies 0.47 Å from a 3-fold site of O, with 1 O at 1.34 Å and 2 Sn at 2.16 to 2.17 Å. One Zn lies 0.42 Å from a 6-fold site of Sn, with 5 O at 1.92 to 2.22 Å and 1 N at 2.46 Å. A 3-fold site of O is empty, 1.29 Å from the O, 2.61 Å from the N and 2.34 Å from the Zn. A host's atom between the sites, with an empty site beside it, has sometimes just swung aside, with its bonds whole.", "atoms_as_element_x_y_z_spin": ["O -0.56 0.11 0.22 0.24", "N -0.29 -0.91 1.05 0.69", "Zn 1.35 -0.31 -0.68 0.01", "O 2.44 -1.89 -0.56 0.01", "O 1.86 0.68 -2.26 0.00", "O 1.95 0.59 1.05 0.00", "Sn -1.43 1.99 1.14 0.01", "Sn 1.03 -0.26 2.63 0.00", "Sn -1.50 -2.71 0.99 0.00", "O 0.03 -1.24 -2.21 0.00", "Sn -1.54 2.12 -2.32 0.00", "O -2.22 2.80 -0.56 0.00", "O -2.95 0.61 1.06 0.01", "O -0.47 1.19 2.73 0.01", "O -2.40 -1.82 2.64 0.03", "O -2.45 -1.84 -0.61 0.00", "O 0.05 3.41 1.01 0.00", "O 0.03 3.43 -2.16 0.00", "O -2.84 0.57 -2.16 0.00"]}, "spin_on_all_atoms_by_element": {"HSE06": {"N": 0.69, "O": 0.3, "Sn": 0.0, "Zn": 0.01}, "DD-PBE0": {"N": 0.69, "O": 0.3, "Sn": 0.0, "Zn": 0.01}, "r²SCAN": {"N": 0.67, "O": 0.31, "Sn": 0.0, "Zn": 0.02}, "PBEsol": {"N": 0.61, "O": 0.35, "Sn": 0.01, "Zn": 0.03}, "PBEsol on the mesh": {"N": 0.61, "O": 0.35, "Sn": 0.01, "Zn": 0.03}}, "isotopes": {"¹⁷O": {"I": "5/2", "γ/2π_MHz/T": -5.774, "Q_barn": -0.0256, "natural_abundance_percent": 0.038, "tests_on_radicals": {"with s-like spin": {"all_electron_a_in_HSE06_MHz": -275, "VASP's_error_percent": {"HSE06": 3, "r²SCAN": 15, "PBEsol": 6}}, "with pure p spin": {"all_electron_a_in_HSE06_MHz": -58.8, "VASP's_error_percent": {"HSE06": 5, "r²SCAN": 69, "PBEsol": 19}}, "VASP's_error_in_b_in_HSE06_percent": 2}}, "¹⁴N": {"I": "1", "γ/2π_MHz/T": 3.078, "Q_barn": 0.02044, "natural_abundance_percent": 99.632, "tests_on_radicals": {"with s-like spin": {"all_electron_a_in_HSE06_MHz": 127, "VASP's_error_percent": {"HSE06": 2, "r²SCAN": 13, "PBEsol": 5}}, "with pure p spin": {"all_electron_a_in_HSE06_MHz": 26.2, "VASP's_error_percent": {"HSE06": 6, "r²SCAN": 67, "PBEsol": 22}}, "VASP's_error_in_b_in_HSE06_percent": 3}}, "⁶⁷Zn": {"I": "5/2", "γ/2π_MHz/T": 2.669, "Q_barn": 0.122, "natural_abundance_percent": 4.1, "tests_on_radicals": {"with s-like spin": {"all_electron_a_in_HSE06_MHz": 577, "VASP's_error_percent": {"HSE06": -2, "r²SCAN": -1, "PBEsol": 0}}, "VASP's_error_in_b_in_HSE06_percent": 3}}, "¹¹⁹Sn": {"I": "1/2", "γ/2π_MHz/T": -15.966, "natural_abundance_percent": 8.59, "tests_on_radicals": {"with s-like spin": {"all_electron_a_in_HSE06_MHz": -4108, "VASP's_error_percent": {"HSE06": -2, "r²SCAN": -3, "PBEsol": 4}}, "with pure p spin": {"all_electron_a_in_HSE06_MHz": -1134, "VASP's_error_percent": {"HSE06": -9, "r²SCAN": -22, "PBEsol": 8}}, "VASP's_error_in_b_in_HSE06_percent": 0}}}, "about_the_shells": "No symmetry was imposed on the runs. The approximate point group has those of the crystal's operations that keep the nearby atoms within 0.07 Å (0.2 Å in a flexible network, if its bonds match), and the main spins and their couplings within 15%, in HSE06 or on a mesh if one was run. Spins and tensors are averaged over it, since the supercell and its k-point often have less symmetry than the defect. Where they split like nuclei by more than that, the group found is too low. A shell is the nuclei of one element that lie about as far from the defect's middle and whose principal values match within about 5% of the largest, by symmetry or by chance. Its values are their mean, and its place, neighbours and axis are those of one of them. Only the defect's own atoms, those with the most spin and the most strongly coupled are given, and none that lies nearly as close to the defect's image in the next cell. The values are for one frozen structure, whose spin can be gathered on fewer atoms than ESR finds. A real centre that hops or tunnels between like distortions shows their average, and one on another of the host's sites may differ.", "approximate_point_group": "C1", "shells": [{"nucleus": "¹⁷O", "count": 1, "role": "the defect's own", "place_Å": "-0.56 0.11 0.22", "from_the_nearest_atom_with_the_most_spin_Å": 1.34, "neighbours": "1 N at 1.34 Å, 1 Zn at 2.15 Å and 1 Sn at 2.27 Å", "spin_on_each_atom": {"HSE06": 0.243, "DD-PBE0": 0.243, "r²SCAN": 0.24, "PBEsol": 0.253, "PBEsol on the mesh": 0.253}, "spin_in_its_sphere_in_HSE06": {"s": 0.005, "p": 0.196}, "isotropic_a_MHz": {"HSE06": -30.0, "DD-PBE0": -29.7, "r²SCAN": -45.3, "PBEsol": -18.6, "PBEsol on the mesh": -18.4}, "core's_part_of_a_in_HSE06_MHz": 35.2, "axial_b_MHz": {"HSE06": -43.9, "DD-PBE0": -44.0, "r²SCAN": -42.7, "PBEsol": -43.2, "PBEsol on the mesh": -43.2}, "principal_values_in_HSE06_MHz": [-118, 15.6, 12.2], "axis_of_b_in_HSE06": "0.82 -0.18 -0.54", "quadrupole_coupling_eQVzz/h_MHz": {"HSE06": -12.0, "DD-PBE0": -12.0, "r²SCAN": -11.9, "PBEsol": -10.9, "PBEsol on the mesh": -10.9}, "η_in_HSE06": 0.97}, {"nucleus": "¹⁴N", "count": 1, "role": "the defect's own and the one with the most spin in HSE06", "place_Å": "-0.29 -0.91 1.05", "neighbours": "1 O at 1.34 Å and 2 Sn at 2.16 to 2.17 Å", "spin_on_each_atom": {"HSE06": 0.688, "DD-PBE0": 0.686, "r²SCAN": 0.674, "PBEsol": 0.611, "PBEsol on the mesh": 0.613}, "spin_in_its_sphere_in_HSE06": {"s": 0.02, "p": 0.462}, "isotropic_a_MHz": {"HSE06": 33.8, "DD-PBE0": 33.2, "r²SCAN": 52.8, "PBEsol": 20.4, "PBEsol on the mesh": 20.4}, "core's_part_of_a_in_HSE06_MHz": -36.5, "axial_b_MHz": {"HSE06": 35.8, "DD-PBE0": 35.7, "r²SCAN": 35.8, "PBEsol": 31.2, "PBEsol on the mesh": 31.3}, "principal_values_in_HSE06_MHz": [105, -3.7, -0.27], "axis_of_b_in_HSE06": "0.76 -0.25 -0.60", "quadrupole_coupling_eQVzz/h_MHz": {"HSE06": 4.01, "DD-PBE0": 4.02, "r²SCAN": 4.16, "PBEsol": 3.98, "PBEsol on the mesh": 3.98}, "η_in_HSE06": 1.0}, {"nucleus": "⁶⁷Zn", "count": 1, "role": "the defect's own", "place_Å": "1.35 -0.31 -0.68", "from_the_nearest_atom_with_the_most_spin_Å": 2.46, "neighbours": "5 O at 1.92 to 2.22 Å", "spin_on_each_atom": {"HSE06": 0.013, "DD-PBE0": 0.013, "r²SCAN": 0.018, "PBEsol": 0.026, "PBEsol on the mesh": 0.026}, "spin_in_its_sphere_in_HSE06": {"s": -0.003, "p": -0.003, "d": 0.015}, "isotropic_a_MHz": {"HSE06": -10.6, "DD-PBE0": -10.5, "r²SCAN": -9.71, "PBEsol": -4.83, "PBEsol on the mesh": -4.44}, "axial_b_MHz": {"HSE06": -1.84, "DD-PBE0": -1.87, "r²SCAN": -2.41, "PBEsol": -2.96, "PBEsol on the mesh": -2.98}, "principal_values_in_HSE06_MHz": [-14.3, -9.82, -7.77], "axis_of_b_in_HSE06": "0.52 0.59 0.62", "quadrupole_coupling_eQVzz/h_MHz": {"HSE06": 13.7, "DD-PBE0": 13.7, "r²SCAN": 13.4, "PBEsol": 13.6, "PBEsol on the mesh": 13.7}, "η_in_HSE06": 0.5}, {"nucleus": "¹¹⁹Sn", "count": 1, "place_Å": "1.03 -0.26 2.63", "from_the_nearest_atom_with_the_most_spin_Å": 2.16, "neighbours": "5 O at 2.02 to 2.11 Å and 1 N at 2.16 Å", "spin_on_each_atom": {"HSE06": -0.004, "DD-PBE0": -0.004, "r²SCAN": -0.005, "PBEsol": -0.003, "PBEsol on the mesh": -0.003}, "spin_in_its_sphere_in_HSE06": {"s": -0.006, "p": -0.007, "d": 0.002, "f": 0.002}, "isotropic_a_MHz": {"HSE06": 303, "DD-PBE0": 299, "r²SCAN": 345, "PBEsol": 287, "PBEsol on the mesh": 289}, "axial_b_MHz": {"HSE06": 9.37, "DD-PBE0": 9.29, "r²SCAN": 9.92, "PBEsol": 6.96, "PBEsol on the mesh": 6.91}, "principal_values_in_HSE06_MHz": [321, 295, 292], "axis_of_b_in_HSE06": "0.62 0.46 0.63"}, {"nucleus": "¹¹⁹Sn", "count": 1, "place_Å": "-1.50 -2.71 0.99", "from_the_nearest_atom_with_the_most_spin_Å": 2.17, "neighbours": "5 O at 2.03 to 2.08 Å and 1 N at 2.17 Å", "spin_on_each_atom": {"HSE06": -0.003, "DD-PBE0": -0.003, "r²SCAN": -0.004, "PBEsol": -0.001, "PBEsol on the mesh": -0.001}, "spin_in_its_sphere_in_HSE06": {"s": -0.006, "p": -0.005, "d": 0.001, "f": 0.003}, "isotropic_a_MHz": {"HSE06": 260, "DD-PBE0": 257, "r²SCAN": 294, "PBEsol": 233, "PBEsol on the mesh": 231}, "axial_b_MHz": {"HSE06": 7.28, "DD-PBE0": 7.21, "r²SCAN": 7.67, "PBEsol": 5.29, "PBEsol on the mesh": 5.3}, "principal_values_in_HSE06_MHz": [275, 255, 250], "axis_of_b_in_HSE06": "0.80 0.58 -0.14"}, {"nucleus": "¹¹⁹Sn", "count": 1, "place_Å": "-1.43 1.99 1.14", "from_the_nearest_atom_with_the_most_spin_Å": 3.12, "neighbours": "6 O at 2.02 to 2.27 Å", "spin_on_each_atom": {"HSE06": 0.011, "DD-PBE0": 0.011, "r²SCAN": 0.011, "PBEsol": 0.014, "PBEsol on the mesh": 0.013}, "spin_in_its_sphere_in_HSE06": {"s": 0.005, "p": 0.006, "d": 0.005, "f": 0.001}, "isotropic_a_MHz": {"HSE06": -195, "DD-PBE0": -198, "r²SCAN": -258, "PBEsol": -358, "PBEsol on the mesh": -339}, "axial_b_MHz": {"HSE06": -16.2, "DD-PBE0": -16.3, "r²SCAN": -16.1, "PBEsol": -17.7, "PBEsol on the mesh": -17.9}, "principal_values_in_HSE06_MHz": [-227, -179, -178], "axis_of_b_in_HSE06": "-0.38 0.79 0.48"}, {"nucleus": "¹⁷O", "count": 1, "place_Å": "-2.40 -1.82 2.64", "from_the_nearest_atom_with_the_most_spin_Å": 2.8, "neighbours": "3 Sn at 2.05 to 2.08 Å", "spin_on_each_atom": {"HSE06": 0.025, "DD-PBE0": 0.025, "r²SCAN": 0.03, "PBEsol": 0.037, "PBEsol on the mesh": 0.037}, "spin_in_its_sphere_in_HSE06": {"s": 0.001, "p": 0.021}, "isotropic_a_MHz": {"HSE06": -9.19, "DD-PBE0": -9.15, "r²SCAN": -10.9, "PBEsol": -8.68, "PBEsol on the mesh": -9.18}, "core's_part_of_a_in_HSE06_MHz": 3.48, "axial_b_MHz": {"HSE06": -4.66, "DD-PBE0": -4.67, "r²SCAN": -5.56, "PBEsol": -6.26, "PBEsol on the mesh": -6.19}, "principal_values_in_HSE06_MHz": [-18.5, -4.8, -4.28], "axis_of_b_in_HSE06": "0.77 0.34 -0.54", "quadrupole_coupling_eQVzz/h_MHz": {"HSE06": 6.46, "DD-PBE0": 6.45, "r²SCAN": 6.13, "PBEsol": 6.18, "PBEsol on the mesh": 6.15}, "η_in_HSE06": 0.16}, {"nucleus": "¹¹⁹Sn", "count": 1, "place_Å": "3.32 2.04 1.02", "from_the_nearest_atom_with_the_most_spin_Å": 4.67, "neighbours": "6 O at 2.00 to 2.09 Å", "spin_on_each_atom": {"HSE06": 0.0, "DD-PBE0": 0.0, "r²SCAN": 0.0, "PBEsol": 0.0, "PBEsol on the mesh": 0.0}, "isotropic_a_MHz": {"r²SCAN": 20.5, "PBEsol": 12.9, "PBEsol on the mesh": 17.9}, "axial_b_MHz": {"HSE06": -0.31, "DD-PBE0": -0.31, "r²SCAN": -0.35, "PBEsol": -0.4, "PBEsol on the mesh": -0.42}, "principal_values_in_HSE06_MHz": [17.5, 17.1, 16.4], "axis_of_b_in_HSE06": "0.97 0.08 0.23"}], "agreement_between_methods": {"about": "Each is against HSE06. The overlap is 1 − Σ|s − s′|/Σ(|s| + |s′|) over all atoms, and is 1 where their spins are the same. The counts and the mean are over the shells above that have a principal value of 5 MHz or more in HSE06, and the mean is of the changes' sizes, in the principal value whose axis lies nearest to that of HSE06's largest. DD-PBE0 has nearly HSE06's share of exact exchange in this host, so their agreement is little test.", "DD-PBE0": {"overlap_of_the_atoms'_spins": 1.0, "shells_with_the_same_sign_of_a": "8 of 8", "same_strongest_shell": true, "mean_change_in_the_largest_principal_value_percent": 1}, "r²SCAN": {"overlap_of_the_atoms'_spins": 0.98, "shells_with_the_same_sign_of_a": "8 of 8", "same_strongest_shell": true, "mean_change_in_the_largest_principal_value_percent": 15}, "PBEsol": {"overlap_of_the_atoms'_spins": 0.92, "shells_with_the_same_sign_of_a": "8 of 8", "same_strongest_shell": false, "mean_change_in_the_largest_principal_value_percent": 23}}, "host_crystal": {"space_group": "P4_2/mnm", "primitive_cell_Å": ["0.0000 0.0000 3.2007", "4.7596 0.0000 0.0000", "0.0000 4.7596 0.0000"], "supercell_matrix": [[-2, 2, -1], [2, -1, -2], [-2, -2, 1]], "nearest_image_Å": 12.4}, "run_times": ["a rough start in PBEsol or PBEsol+U, an HSE06 relaxation, and the couplings in HSE06 and then in the three other methods, and in PBEsol on a mesh, in VASP (120 atoms): 15,608 s on 16 vCPUs (AMD EPYC)."]}